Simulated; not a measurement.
{"material": "bilayer As₂S₃ (group 2)", "family": "bilayers of layered halides, oxides and other crystals", "design": {"layer": "As2S3 (group 2)"}, "joint": "bilayer As₂S₃ (group 2)", "method": "Two layers in vacuum, at 0 K, with their atoms and lattice relaxed in r²SCAN+rVV10 (PAW, 500 eV, and 700 eV for the lattice). They are also pressed up to 1.2 Å closer and relaxed again, and the lower minimum is kept. Stiffnesses are those between the layers' centres of mass, with each plane of atoms free to move as a whole, and that for shear is the mean of two directions. The parted layers keep the joint's lattice. Where a crystal has two unlike gaps that alternate, only one is calculated. Band gaps are found on a k-mesh, where any spin–orbit shift is r²SCAN's, and any shift to HSE06 is interpolated from a mesh that may be coarser. Energies and forces have no spin–orbit coupling or dipole correction. No other stacking, magnetic order or charge-density wave is sought.", "check_against_measurements": {"summary": "The gap was compared with those of 43 bulk crystals (Crystallography Open Database), 36 of them with halogens outermost. On the 40 that gave a value it was 0.02 Å too wide on average, and 0.11 Å off in a change between two of them, against 1.0 Å for predicting none. Only three had gaps under 2 Å, which came out about 0.16 Å too narrow, and without them the error is 0.09 Å against 0.46. All but one had at most 8 atoms in a layer's cell, as only half of the list does. The comparison leaves out hydroxides, which are unchecked, and five layers with pnictogens outermost that had been compared earlier, one of which was 1.1 Å wider than its bulk crystal. The stiffnesses were compared with 13 crystals' each, nearly all from a bulk crystal's elastic constants or vibrations, which needn't be a bilayer's. A change in the shear stiffness was off by a factor of 2.3, against 2.7 for predicting none, and one in the normal stiffness by a factor of 2.6, which is no better than predicting none. Without that same pnictogen the factors are 1.5 and 1.9. The work of separation is unchecked.", "properties": {"gap between the layers": {"bar": "met", "least_change_taken_as_resolved": "0.35 Å"}}, "failed": {"normal stiffness": "an error in a change of 0.96 in the logarithm, against a bar of 0.25 and 0.88 for predicting no change"}}, "start": "The layers began as they lie in a measured crystal, of space group 2 (the Crystallography Open Database's entry 9015549; Kampf et al., Mineralogical Magazine, 2011). Their gap began at 2.39 Å. Once relaxed, they were pressed 1.2 Å closer and relaxed again, which led to the same energy, within 0.002 J/m².", "spins": "The calculation has no spin polarisation.", "k_mesh": [11, 6], "values": {"normal_stiffness_GPa_per_nm": 60.7, "breathing_mode_per_cm": 46.1, "breathing_mode_share_of_rigid_motion": 1.0, "shear_stiffness_GPa_per_nm": 8.8, "shear_modes_per_cm": [10.1, 22.4], "gap_between_outermost_nuclei_angstrom": 2.406, "nearest_atoms": "S–As", "nearest_distance_angstrom": 3.5, "work_of_separation_J_per_m2": 0.257, "rigid_pull_angstrom_and_J_per_m2": [[-0.3595, 0.0594], [-0.1795, 0.0121], [0.0005, 0.0], [0.1805, 0.0082], [0.3605, 0.0271], [0.5405, 0.0507], [0.7205, 0.0753], [0.9005, 0.0989], [1.0805, 0.1204]], "one_layer_as_it_lies_in_the_joint": {"method": "HSE06 plus r²SCAN's spin–orbit shift", "band_gap_eV": 3.25}, "bilayer": {"method": "HSE06 plus r²SCAN's spin–orbit shift", "band_gap_eV": 3.02}}, "structure_before_relaxing": {"lattice_angstrom": [[5.758, 0.0, 0.0], [-5.7367, 8.717, 0.0], [0.0, 0.0, 21.6]], "symbols": ["As", "S", "S", "S", "As", "As", "S", "S", "S", "As", "As", "S", "S", "S", "As", "As", "S", "S", "S", "As"], "positions_angstrom": [[-1.188, 6.833, 9.159], [-2.032, 4.868, 8.386], [-0.857, 7.765, 7.115], [0.858, 5.961, 9.604], [1.749, 5.566, 7.555], [4.262, 1.186, 7.519], [1.109, 3.447, 7.097], [-0.614, 1.607, 9.575], [2.263, 0.51, 8.315], [1.435, 2.47, 9.124], [-1.284, 8.499, 12.441], [2.406, 0.653, 11.996], [-0.462, 1.747, 13.214], [-1.615, 7.567, 14.485], [1.515, 1.048, 14.045], [-0.998, 5.429, 14.081], [2.155, 3.168, 14.503], [1.001, 6.105, 13.285], [-1.88, 5.007, 12.025], [1.829, 4.145, 12.476]], "layer": [0, 0, 0, 0, 0, 0, 0, 0, 0, 0, 1, 1, 1, 1, 1, 1, 1, 1, 1, 1]}, "structure": {"lattice_angstrom": [[5.7968, 0.0013, 0.0], [-5.7735, 8.7488, 0.0], [0.0, 0.0, 21.6]], "symbols": ["As", "S", "S", "S", "As", "As", "S", "S", "S", "As", "As", "S", "S", "S", "As", "As", "S", "S", "S", "As"], "positions_angstrom": [[-1.195, 6.865, 9.135], [-2.046, 4.9, 8.362], [-0.862, 7.805, 7.088], [0.856, 5.997, 9.597], [1.76, 5.585, 7.55], [4.288, 1.189, 7.512], [1.111, 3.467, 7.091], [-0.616, 1.61, 9.564], [2.276, 0.527, 8.292], [1.438, 2.477, 9.113], [-1.291, 8.524, 12.464], [2.432, 0.643, 12.003], [-0.464, 1.739, 13.238], [-1.624, 7.584, 14.512], [1.527, 1.055, 14.049], [-1.0, 5.451, 14.088], [2.177, 3.174, 14.508], [1.011, 6.114, 13.307], [-1.893, 5.029, 12.035], [1.849, 4.163, 12.486]], "layer": [0, 0, 0, 0, 0, 0, 0, 0, 0, 0, 1, 1, 1, 1, 1, 1, 1, 1, 1, 1]}, "run_times": ["r²SCAN+rVV10 relaxation of the lattice in the DFT code, 2 runs (20 atoms): 261 to 497 s each on 16 vCPUs (AMD EPYC).", "r²SCAN+rVV10 relaxation, 3 runs (10 to 20 atoms): 30 to 125 s each on 16 vCPUs (AMD EPYC, Intel Xeon).", "r²SCAN+rVV10 single points, 9 runs (20 atoms): 94 to 356 s each on 16 vCPUs (AMD EPYC, Intel Xeon).", "r²SCAN+rVV10 band edges, 4 runs (10 to 20 atoms): 16 to 28 s each on 16 vCPUs (AMD EPYC, Intel Xeon).", "r²SCAN spin–orbit band edges (10 atoms): 154 s on 16 vCPUs (AMD EPYC).", "HSE06 band edges, 2 runs (10 to 20 atoms): 112 to 1,563 s each on 16 vCPUs (AMD EPYC).", "r²SCAN spin–orbit band edges (20 atoms): 346 s on 60 vCPUs (Intel Xeon)."]}